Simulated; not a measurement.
{"formula": "Sr2SnO2Se2", "space_group": "C2/m", "property": "relaxed structure and formation energy", "method": {"name": "r²SCAN", "program": "dft", "known_error": "On compounds other than oxides and halides in our tests, it missed measured formation enthalpies by 0.06 eV per atom and volumes by 1.6% on average. Its competing phases and elements may have used any of our builds. Put on one zero, their energies agreed within 0.13 meV per atom in nine of ten, but about one magnetic run in fifty ended in another state."}, "notes": ["A learned potential took the relaxation's first steps, and DFT finished it. No distortion of lower symmetry was looked for, except any that an order of spins or orbitals brings, so the crystal may be unstable against one.", "The values with spin–orbit coupling rest on a further run, with no atom moved. All the others leave it out.", "The hull is built from a list of measured and predicted phases of these elements, in the same method. Most of those were relaxed by a learned potential and then loosely by DFT, which in a few left the potential's cell as it was.", "Our list of phases has no other structure of this formula, so none was compared.", "The gap in r²SCAN is typically 20 to 30% too narrow, by our tests."], "values": {"formation_energy_eV_per_atom": -2.097, "energy_above_hull_meV_per_atom": 62, "cohesive_energy_eV_per_atom": 4.61, "band_gap_eV": 2.3, "gap_is_direct": false, "least_direct_gap_eV": 2.36, "density_g_per_cm3": 5.33, "volume_Å3_per_atom": 21.54, "magnetic_order": "none", "formation_energy_with_spin_orbit_eV_per_atom": -2.094, "band_gap_with_spin_orbit_eV": 2.29, "least_direct_gap_with_spin_orbit_eV": 2.35, "dimensions_of_bonding": 3, "is_polar": false, "nearest_neighbours_Å": {"Sn–O": 1.99, "Sr–O": 2.43, "Sn–Se": 2.78}, "neighbours": {"Sr": "3 O (2 at 2.43 and 1 at 2.50 Å) and 5 Se (1 at 3.27, 2 at 3.39 and 2 at 3.47 Å)", "Sn": "2 O at 1.99 Å (180° apart) and 4 Se at 2.78 Å", "O": "1 Sn at 1.99 Å and 3 Sr (2 at 2.43 and 1 at 2.50 Å)", "Se": "2 Sn at 2.78 Å (90° apart) and 5 Sr (1 at 3.27, 2 at 3.39 and 2 at 3.47 Å)"}, "shortest_distances_of_other_pairs_Å": {"Sr–Sn": 3.69, "Sr–Sr": 3.82, "Sn–Sn": 3.95}, "lowest_mixture_of_other_formulas": [{"formula": "SrSe", "space_group": "Fm-3m", "share_of_atoms": 0.571, "formation_energy_eV_per_atom": -2.376, "structure_is_from": "the Materials Project"}, {"formula": "SnO2", "space_group": "P4_2/mnm", "share_of_atoms": 0.429, "formation_energy_eV_per_atom": -1.869, "structure_is_from": "the Materials Project"}], "energy_above_that_mixture_meV_per_atom": 62}, "structure": {"cell": {"a": 12.192, "b": 3.949, "c": 7.311, "beta": 121.05}, "sites": [["Sr", "4i", 0.1924, 0, 0.7427], ["Sn", "2a", 0, 0, 0], ["O", "4i", 0.1818, 0, 0.0746], ["Se", "4i", 0.4458, 0, 0.6969]], "relaxed_in": "r²SCAN", "before_relaxation": {"source": "a calculated one from the Alexandria database", "space_group": "C2/m", "cell": {"a": 12.341, "b": 3.986, "c": 7.355, "beta": 120.75}, "sites": [["Sr", "4i", 0.1941, 0, 0.7443], ["Sn", "2a", 0, 0, 0], ["O", "4i", 0.1825, 0, 0.0754], ["Se", "4i", 0.4469, 0, 0.6968]]}}, "notes_on_the_results": {"notes": ["Through its 3 O and 5 Se, Sr shares faces with 3 Sr and 1 Sn, edges with 6 Sr and 3 Sn, and corners with 4 Sr and 4 Sn. Through its 2 O and 4 Se, Sn shares faces with 2 Sr, edges with 6 Sr and 2 Sn, and corners with 8 Sr.", "The formation energy is relative to fcc Sr (ferromagnetic in r²SCAN, unlike the real metal; the moments lower that metal by about 8 meV per Sr atom), grey Sn, O₂ molecules and trigonal Se.", "No moments survive from a start with parallel spins.", "The band gap is indirect, from a point near k = (0, 0.43, 0) to Γ. The least direct gap lies at the zone-boundary point k = (0.5, 0.5, 0). Here k is in the reciprocal axes of the conventional cell."]}, "run_times": {"relaxation_and_ground_state": ["The learned potential PET-MAD, first guess at the structure, which DFT may not use (7 atoms): 11 s on 4 vCPUs (AMD EPYC).", "r²SCAN single point, 3 runs (7 atoms): from 7 s (45 k-points) to 15 s (288 k-points) on 4 vCPUs (AMD EPYC), summing to 32 s.", "r²SCAN relaxation (7 atoms, 72 k-points, 5 steps): 11 s on 4 vCPUs (AMD EPYC).", "r²SCAN single point with band energies, 3 runs (7 atoms, 72 k-points): from 7 s (bands at 15 k-points) to 16 s (bands at 133 k-points) on 4 vCPUs (AMD EPYC), summing to 32 s.", "r²SCAN+SOC single point with band energies (7 atoms, 45 k-points, bands at 12 k-points): 14 s on 4 vCPUs (AMD EPYC).", "Together these used 6.7 vCPU-minutes."]}}